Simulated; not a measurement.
{"material": "amorphous Al₀.₅B₀.₅O₀.₃₃N₀.₇₈ on GaN", "family": "amorphous insulators on GaN and silicon carbide", "design": {"channel": "GaN", "host": "Al", "guest": "B", "share": 0.5, "nitrogen": 0.7}, "what": "one periodic stack of amorphous Al₀.₅B₀.₅O₀.₃₃N₀.₇₈ and GaN(0001), with two interfaces", "formula": "Al37Ga120B37H18N182O27", "method": "Quenched from the melt with the learned potential PET-MAD, and partly relaxed in r²SCAN with the channel's inner planes held. The barriers use this stack's line-up, HSE06 edges for the channel, and dielectric-dependent PBE0 edges for the vibrating glass. The channel is two mirrored halves, whose backs are capped with hydrogen and face each other across a gap.", "check_against_measurements": {"summary": "Barriers for holes were compared with 18 photoemission values from three groups, mostly of simple oxides on GaN. A change of insulator within one group's values was 0.63 eV off, against 1.03 eV for predicting no change, but among the metal oxides alone it was hardly better than predicting no change. Barriers for electrons failed the same check (1.6 eV off, no better than no change), and oxynitrides, the interface's own dipole and the other properties are unchecked.", "properties": {"barrier for holes": {"bar": "missed, with an error in a change of 0.63 eV, where 0.5 was allowed and predicting no change gives 1.03", "least_change_taken_as_resolved": "0.65 eV"}}, "failed": {"barrier for electrons": "an error in a change of 1.63 eV, against a bar of 0.50 and 1.60 for predicting no change"}}, "known_limit": "Against 12 measured cases on GaN and SiC, ten of this method's conduction edges were within about 0.8 eV, as often high as low. MgO's was about 3 eV too low, and that of an oxide of Al and Ti 1.5 eV too high. So a change in the barrier for electrons between insulators was no better than predicting none.", "caveats": ["By our own rule, a cell is partly crystallised if its cations' strongest Bragg peak is over half a perfect crystal's. Glassy ones have 0.15 to 0.4 of it, and some lie between.", "The hybrid's gaps of these glasses can miss those of real films by about 2 eV either way. Silica's is 9.9 eV against a measured 8.9 (Afanas'ev and Stesmans, 2000), and MgO's barriers on GaN are 2.3 eV for holes and 0.1 for electrons, against a measured 1.2 and 2.8 (Supardan and colleagues, 2019)."], "quench_ps": 13.8, "partly_crystallised": false, "strongest_bragg_peak_of_the_cations": 0.134, "barriers_ev": {"electrons": 2.114, "holes": 0.002}, "r2scan_gap_at_one_k_point_ev": 0.877, "largest_force_left_ev_angstrom": 0.072, "structure_from_learned_potential": {"lattice_angstrom": [[9.567, 5.524, 0.0], [-9.567, 5.524, 0.0], [0.0, 0.0, 49.127]], "sites_fractional": [["Ga", 0.0191, 0.5091, 0.5731], ["Ga", 0.1649, 0.8391, 0.5678], ["Ga", 0.0113, 0.0163, 0.5719], ["Ga", 0.1705, 0.3365, 0.5702], ["Ga", 0.3499, 0.6695, 0.5711], ["Ga", 0.3442, 0.1695, 0.5717], ["Ga", 0.5009, 0.4971, 0.5677], ["Ga", 0.6761, 0.843, 0.5714], ["Ga", 0.5085, 0.0018, 0.5711], ["Ga", 0.675, 0.3366, 0.5731], ["Ga", 0.834, 0.6776, 0.5711], ["Ga", 0.8415, 0.1741, 0.5714], ["N", 0.1798, 0.6742, 0.5584], ["N", 0.3413, 0.0029, 0.5574], ["N", 0.18, 0.175, 0.5582], ["N", 0.3339, 0.499, 0.5567], ["N", 0.5088, 0.8381, 0.5573], ["N", 0.5105, 0.3338, 0.5581], ["N", 0.6662, 0.6704, 0.5575], ["N", 0.8428, 0.0092, 0.5578], ["N", 0.673, 0.1723, 0.5586], ["N", 0.8436, 0.5078, 0.5617], ["N", 0.9983, 0.8426, 0.5567], ["N", 0.0063, 0.3401, 0.5578], ["Ga", 0.1685, 0.6671, 0.5184], ["Ga", 0.335, 0.0007, 0.5181], ["Ga", 0.1682, 0.1672, 0.5183], ["Ga", 0.3325, 0.4998, 0.5174], ["Ga", 0.501, 0.834, 0.518], ["Ga", 0.5013, 0.3322, 0.5181], ["Ga", 0.6671, 0.6682, 0.518], ["Ga", 0.8347, 0.001, 0.5183], ["Ga", 0.6673, 0.1673, 0.5186], ["Ga", 0.8348, 0.5009, 0.5195], ["Ga", 0.9992, 0.8349, 0.5177], ["Ga", 0.0004, 0.3341, 0.5182], ["N", 0.0, 0.5, 0.5052], ["N", 0.1667, 0.8333, 0.5052], ["N", 0.0, 0.0, 0.5052], ["N", 0.1667, 0.3333, 0.5052], ["N", 0.3333, 0.6667, 0.5052], ["N", 0.3333, 0.1667, 0.5052], ["N", 0.5, 0.5, 0.5052], ["N", 0.6667, 0.8333, 0.5052], ["N", 0.5, 0.0, 0.5052], ["N", 0.6667, 0.3333, 0.5052], ["N", 0.8333, 0.6667, 0.5052], ["N", 0.8333, 0.1667, 0.5052], ["Ga", 0.0, 0.5, 0.4654], ["Ga", 0.1667, 0.8333, 0.4654], ["Ga", 0.0, 0.0, 0.4654], ["Ga", 0.1667, 0.3333, 0.4654], ["Ga", 0.3333, 0.6667, 0.4654], ["Ga", 0.3333, 0.1667, 0.4654], ["Ga", 0.5, 0.5, 0.4654], ["Ga", 0.6667, 0.8333, 0.4654], ["Ga", 0.5, 0.0, 0.4654], ["Ga", 0.6667, 0.3333, 0.4654], ["Ga", 0.8333, 0.6667, 0.4654], ["Ga", 0.8333, 0.1667, 0.4654], ["N", 0.1667, 0.6667, 0.4524], ["N", 0.3333, 1.0, 0.4524], ["N", 0.1667, 0.1667, 0.4524], ["N", 0.3333, 0.5, 0.4524], ["N", 0.5, 0.8333, 0.4524], ["N", 0.5, 0.3333, 0.4524], ["N", 0.6667, 0.6667, 0.4524], ["N", 0.8333, 1.0, 0.4524], ["N", 0.6667, 0.1667, 0.4524], ["N", 0.8333, 0.5, 0.4524], ["N", 0.0, 0.8333, 0.4524], ["N", 1.0, 0.3333, 0.4524], ["Ga", 0.1667, 0.6667, 0.4125], ["Ga", 0.3333, 1.0, 0.4125], ["Ga", 0.1667, 0.1667, 0.4125], ["Ga", 0.3333, 0.5, 0.4125], ["Ga", 0.5, 0.8333, 0.4125], ["Ga", 0.5, 0.3333, 0.4125], ["Ga", 0.6667, 0.6667, 0.4125], ["Ga", 0.8333, 1.0, 0.4125], ["Ga", 0.6667, 0.1667, 0.4125], ["Ga", 0.8333, 0.5, 0.4125], ["Ga", 0.0, 0.8333, 0.4125], ["Ga", 1.0, 0.3333, 0.4125], ["N", 0.0, 0.5, 0.3995], ["N", 0.1667, 0.8333, 0.3995], ["N", 0.0, 0.0, 0.3995], ["N", 0.1667, 0.3333, 0.3995], ["N", 0.3333, 0.6667, 0.3995], ["N", 0.3333, 0.1667, 0.3995], ["N", 0.5, 0.5, 0.3995], ["N", 0.6667, 0.8333, 0.3995], ["N", 0.5, 0.0, 0.3995], ["N", 0.6667, 0.3333, 0.3995], ["N", 0.8333, 0.6667, 0.3995], ["N", 0.8333, 0.1667, 0.3995], ["Ga", 0.0, 0.5, 0.3597], ["Ga", 0.1667, 0.8333, 0.3597], ["Ga", 0.0, 0.0, 0.3597], ["Ga", 0.1667, 0.3333, 0.3597], ["Ga", 0.3333, 0.6667, 0.3597], ["Ga", 0.3333, 0.1667, 0.3597], ["Ga", 0.5, 0.5, 0.3597], ["Ga", 0.6667, 0.8333, 0.3597], ["Ga", 0.5, 0.0, 0.3597], ["Ga", 0.6667, 0.3333, 0.3597], ["Ga", 0.8333, 0.6667, 0.3597], ["Ga", 0.8333, 0.1667, 0.3597], ["N", 0.1667, 0.6667, 0.3466], ["N", 0.3333, 1.0, 0.3466], ["N", 0.1667, 0.1667, 0.3466], ["N", 0.3333, 0.5, 0.3466], ["N", 0.5, 0.8333, 0.3466], ["N", 0.5, 0.3333, 0.3466], ["N", 0.6667, 0.6667, 0.3466], ["N", 0.8333, 1.0, 0.3466], ["N", 0.6667, 0.1667, 0.3466], ["N", 0.8333, 0.5, 0.3466], ["N", 0.0, 0.8333, 0.3466], ["N", 1.0, 0.3333, 0.3466], ["H", 0.3333, 1.0, 0.3259], ["H", 0.1667, 0.1667, 0.3259], ["H", 0.3333, 0.5, 0.3259], ["H", 0.5, 0.8333, 0.3259], ["H", 0.6667, 0.6667, 0.3259], ["H", 0.6667, 0.1667, 0.3259], ["H", 0.8333, 0.5, 0.3259], ["H", 0.0, 0.8333, 0.3259], ["H", 1.0, 0.3333, 0.3259], ["Ga", 0.9987, 0.4975, 0.0001], ["Ga", 0.1651, 0.833, 0.0064], ["Ga", 0.0027, 0.0094, 0.9954], ["Ga", 0.1693, 0.3403, 0.0014], ["Ga", 0.3405, 0.6734, 0.0011], ["Ga", 0.3283, 0.1667, 0.0018], ["Ga", 0.4891, 0.4937, 0.9992], ["Ga", 0.6659, 0.8334, 0.0028], ["Ga", 0.4957, 0.9958, 0.0005], ["Ga", 0.6562, 0.3262, 0.9983], ["Ga", 0.8257, 0.6541, 0.9964], ["Ga", 0.8216, 0.1545, 0.0002], ["N", 0.1671, 0.6661, 0.0135], ["N", 0.3293, 0.0, 0.0148], ["N", 0.1625, 0.1682, 0.0131], ["N", 0.3333, 0.5052, 0.0146], ["N", 0.5019, 0.836, 0.0151], ["N", 0.4953, 0.3329, 0.0136], ["N", 0.6636, 0.6609, 0.0111], ["N", 0.8367, 0.9948, 0.0139], ["N", 0.6604, 0.1639, 0.013], ["N", 0.8281, 0.4926, 0.0126], ["N", 0.9942, 0.832, 0.0089], ["N", 0.9936, 0.3285, 0.0124], ["Ga", 0.1669, 0.665, 0.0537], ["Ga", 0.3347, 0.0015, 0.0542], ["Ga", 0.1654, 0.1663, 0.0527], ["Ga", 0.334, 0.5006, 0.0536], ["Ga", 0.5002, 0.8339, 0.0539], ["Ga", 0.5003, 0.3339, 0.0529], ["Ga", 0.6662, 0.665, 0.0521], ["Ga", 0.8347, 0.9999, 0.0531], ["Ga", 0.6663, 0.1671, 0.0526], ["Ga", 0.8321, 0.4984, 0.0523], ["Ga", 0.9967, 0.8336, 0.0522], ["Ga", 0.9988, 0.3324, 0.0525], ["N", 0.0, 0.5, 0.0659], ["N", 0.1667, 0.8333, 0.0659], ["N", 0.0, 0.0, 0.0659], ["N", 0.1667, 0.3333, 0.0659], ["N", 0.3333, 0.6667, 0.0659], ["N", 0.3333, 0.1667, 0.0659], ["N", 0.5, 0.5, 0.0659], ["N", 0.6667, 0.8333, 0.0659], ["N", 0.5, 0.0, 0.0659], ["N", 0.6667, 0.3333, 0.0659], ["N", 0.8333, 0.6667, 0.0659], ["N", 0.8333, 0.1667, 0.0659], ["Ga", 0.0, 0.5, 0.1057], ["Ga", 0.1667, 0.8333, 0.1057], ["Ga", 0.0, 0.0, 0.1057], ["Ga", 0.1667, 0.3333, 0.1057], ["Ga", 0.3333, 0.6667, 0.1057], ["Ga", 0.3333, 0.1667, 0.1057], ["Ga", 0.5, 0.5, 0.1057], ["Ga", 0.6667, 0.8333, 0.1057], ["Ga", 0.5, 0.0, 0.1057], ["Ga", 0.6667, 0.3333, 0.1057], ["Ga", 0.8333, 0.6667, 0.1057], ["Ga", 0.8333, 0.1667, 0.1057], ["N", 0.1667, 0.6667, 0.1188], ["N", 0.3333, 1.0, 0.1188], ["N", 0.1667, 0.1667, 0.1188], ["N", 0.3333, 0.5, 0.1188], ["N", 0.5, 0.8333, 0.1188], ["N", 0.5, 0.3333, 0.1188], ["N", 0.6667, 0.6667, 0.1188], ["N", 0.8333, 1.0, 0.1188], ["N", 0.6667, 0.1667, 0.1188], ["N", 0.8333, 0.5, 0.1188], ["N", 0.0, 0.8333, 0.1188], ["N", 1.0, 0.3333, 0.1188], ["Ga", 0.1667, 0.6667, 0.1586], ["Ga", 0.3333, 1.0, 0.1586], ["Ga", 0.1667, 0.1667, 0.1586], ["Ga", 0.3333, 0.5, 0.1586], ["Ga", 0.5, 0.8333, 0.1586], ["Ga", 0.5, 0.3333, 0.1586], ["Ga", 0.6667, 0.6667, 0.1586], ["Ga", 0.8333, 1.0, 0.1586], ["Ga", 0.6667, 0.1667, 0.1586], ["Ga", 0.8333, 0.5, 0.1586], ["Ga", 0.0, 0.8333, 0.1586], ["Ga", 1.0, 0.3333, 0.1586], ["N", 0.0, 0.5, 0.1716], ["N", 0.1667, 0.8333, 0.1716], ["N", 0.0, 0.0, 0.1716], ["N", 0.1667, 0.3333, 0.1716], ["N", 0.3333, 0.6667, 0.1716], ["N", 0.3333, 0.1667, 0.1716], ["N", 0.5, 0.5, 0.1716], ["N", 0.6667, 0.8333, 0.1716], ["N", 0.5, 0.0, 0.1716], ["N", 0.6667, 0.3333, 0.1716], ["N", 0.8333, 0.6667, 0.1716], ["N", 0.8333, 0.1667, 0.1716], ["Ga", 0.0, 0.5, 0.2115], ["Ga", 0.1667, 0.8333, 0.2115], ["Ga", 0.0, 0.0, 0.2115], ["Ga", 0.1667, 0.3333, 0.2115], ["Ga", 0.3333, 0.6667, 0.2115], ["Ga", 0.3333, 0.1667, 0.2115], ["Ga", 0.5, 0.5, 0.2115], ["Ga", 0.6667, 0.8333, 0.2115], ["Ga", 0.5, 0.0, 0.2115], ["Ga", 0.6667, 0.3333, 0.2115], ["Ga", 0.8333, 0.6667, 0.2115], ["Ga", 0.8333, 0.1667, 0.2115], ["N", 0.1667, 0.6667, 0.2245], ["N", 0.3333, 1.0, 0.2245], ["N", 0.1667, 0.1667, 0.2245], ["N", 0.3333, 0.5, 0.2245], ["N", 0.5, 0.8333, 0.2245], ["N", 0.5, 0.3333, 0.2245], ["N", 0.6667, 0.6667, 0.2245], ["N", 0.8333, 1.0, 0.2245], ["N", 0.6667, 0.1667, 0.2245], ["N", 0.8333, 0.5, 0.2245], ["N", 0.0, 0.8333, 0.2245], ["N", 1.0, 0.3333, 0.2245], ["H", 0.3333, 1.0, 0.2453], ["H", 0.1667, 0.1667, 0.2453], ["H", 0.3333, 0.5, 0.2453], ["H", 0.5, 0.8333, 0.2453], ["H", 0.6667, 0.6667, 0.2453], ["H", 0.6667, 0.1667, 0.2453], ["H", 0.8333, 0.5, 0.2453], ["H", 0.0, 0.8333, 0.2453], ["H", 1.0, 0.3333, 0.2453], ["Al", 0.8458, 0.0259, 0.6265], ["O", 0.2879, 0.8682, 0.7724], ["B", 0.5814, 0.6654, 0.8121], ["B", 0.429, 0.8126, 0.9043], ["O", 0.4688, 0.1154, 0.8638], ["Al", 0.2116, 0.1192, 0.9344], ["B", 0.4341, 0.5822, 0.7691], ["N", 0.7986, 0.284, 0.782], ["B", 0.7584, 0.9708, 0.9525], ["O", 0.3634, 0.6517, 0.7752], ["N", 0.3576, 0.6974, 0.9619], ["Al", 0.7071, 0.7942, 0.9059], ["O", 0.8322, 0.5897, 0.7919], ["N", 0.6927, 0.8701, 0.61], ["Al", 0.6445, 0.3016, 0.7916], ["N", 0.9225, 0.4457, 0.8346], ["Al", 0.1947, 0.9488, 0.787], ["Al", 0.1426, 0.768, 0.7117], ["N", 0.4129, 0.6553, 0.6087], ["N", 0.6628, 0.942, 0.705], ["N", 0.7087, 0.3157, 0.8685], ["B", 0.2259, 0.5713, 0.7132], ["N", 0.23, 0.2354, 0.6462], ["O", 0.321, 0.4951, 0.6551], ["Al", 0.4416, 0.8202, 0.7], ["N", 0.6453, 0.3927, 0.7173], ["N", 0.9847, 0.324, 0.6625], ["Al", 0.3794, 0.1552, 0.8363], ["N", 0.1838, 0.3705, 0.9627], ["N", 0.533, 0.8315, 0.6642], ["Al", 0.6296, 0.4798, 0.9408], ["O", 0.1396, 0.3176, 0.6098], ["B", 0.7654, 0.5755, 0.7679], ["Al", 0.3035, 0.6223, 0.8117], ["N", 0.2923, 0.3256, 0.9211], ["B", 0.0311, 0.1813, 0.8374], ["B", 0.7637, 0.7787, 0.8493], ["N", 0.9364, 0.1772, 0.6979], ["N", 0.4179, 0.4751, 0.7501], ["O", 0.0521, 0.012, 0.91], ["N", 0.5588, 0.2509, 0.8238], ["N", 0.7255, 0.5122, 0.6405], ["B", 0.904, 0.828, 0.7521], ["B", 0.855, 0.3864, 0.8605], ["Al", 0.1082, 0.6944, 0.624], ["B", 0.655, 0.9523, 0.6753], ["Al", 0.1168, 0.006, 0.7428], ["N", 0.044, 0.0647, 0.9554], ["B", 0.5933, 0.2336, 0.8511], ["O", 0.284, 0.818, 0.6881], ["O", 0.6478, 0.8423, 0.9643], ["N", 0.8013, 0.6794, 0.747], ["B", 0.7132, 0.1871, 0.7611], ["N", 0.274, 0.7506, 0.6411], ["Al", 0.4202, 0.2767, 0.8985], ["Al", 0.0124, 0.9523, 0.8761], ["Al", 0.5137, 0.8348, 0.6256], ["O", 0.4764, 0.9554, 0.7266], ["Al", 0.2173, 0.6815, 0.7648], ["N", 0.601, 0.3769, 0.9088], ["N", 0.6306, 0.4346, 0.7665], ["O", 0.028, 0.7675, 0.8284], ["N", 0.7299, 0.7389, 0.8232], ["B", 0.2415, 0.4103, 0.9051], ["N", 0.3516, 0.0994, 0.9152], ["B", 0.3022, 0.7325, 0.8623], ["N", 0.971, 0.7041, 0.6453], ["N", 0.5083, 0.9895, 0.6109], ["Al", 0.7598, 0.5904, 0.7126], ["Al", 0.2573, 0.5792, 0.6313], ["Al", 0.4599, 0.1353, 0.9483], ["O", 0.7818, 0.3106, 0.9156], ["B", 0.2974, 0.3575, 0.6634], ["B", 0.6225, 0.0045, 0.7266], ["O", 0.6361, 0.6425, 0.9257], ["N", 0.8121, 0.8213, 0.8742], ["O", 0.8479, 0.876, 0.6447], ["O", 0.2477, 0.5265, 0.9163], ["B", 0.6385, 0.364, 0.6364], ["Al", 0.3295, 0.9834, 0.8858], ["N", 0.9536, 0.3935, 0.8803], ["N", 0.8445, 0.1839, 0.61], ["O", 0.5313, 0.7806, 0.9103], ["B", 0.3904, 0.8402, 0.952], ["Al", 0.0004, 0.2149, 0.9503], ["N", 0.0511, 0.2972, 0.8253], ["N", 0.025, 0.5353, 0.9603], ["Al", 0.845, 0.0412, 0.723], ["N", 0.4502, 0.9741, 0.9635], ["N", 0.7286, 0.0883, 0.7451], ["B", 0.141, 0.2019, 0.6229], ["N", 0.8331, 0.7252, 0.6089], ["B", 0.7355, 0.78, 0.6255], ["B", 0.9076, 0.3261, 0.9059], ["Al", 0.8973, 0.7578, 0.8041], ["B", 0.9593, 0.9939, 0.9315], ["N", 0.8164, 0.9422, 0.928], ["N", 0.2157, 0.3931, 0.8757], ["N", 0.1524, 0.9125, 0.8693], ["N", 0.1508, 0.423, 0.7082], ["N", 0.5342, 0.2853, 0.6556], ["N", 0.5987, 0.6496, 0.6383], ["Al", 0.3522, 0.1662, 0.6454], ["N", 0.0366, 0.0603, 0.6127], ["Al", 0.1885, 0.5379, 0.9487], ["N", 0.0744, 0.5218, 0.6123], ["Al", 0.0059, 0.883, 0.624], ["Al", 0.6735, 0.141, 0.6253], ["N", 0.1234, 0.5721, 0.7952], ["B", 0.2792, 0.3282, 0.8652], ["N", 0.7481, 0.0761, 0.6582], ["Al", 0.5355, 0.3721, 0.6878], ["N", 0.3624, 0.355, 0.689], ["Al", 0.5151, 0.6754, 0.9457], ["B", 0.3172, 0.3904, 0.9494], ["O", 0.0149, 0.0747, 0.8506], ["O", 0.3564, 0.1375, 0.6084], ["Al", 0.994, 0.3409, 0.6255], ["Al", 0.3303, 0.4457, 0.7162], ["O", 0.2729, 0.0944, 0.7636], ["Al", 0.3277, 0.9649, 0.6175], ["N", 0.6376, 0.5862, 0.6835], ["O", 0.3556, 0.8333, 0.9241], ["B", 0.9183, 0.5595, 0.9563], ["N", 0.4601, 0.4829, 0.9599], ["N", 0.2962, 0.9841, 0.6536], ["B", 0.0401, 0.322, 0.6918], ["N", 0.819, 0.1071, 0.9638], ["N", 0.8124, 0.5856, 0.9585], ["O", 0.4764, 0.4669, 0.6046], ["B", 0.532, 0.4859, 0.767], ["B", 0.6124, 0.3324, 0.7433], ["Al", 0.0526, 0.6186, 0.8253], ["O", 0.4724, 0.6681, 0.8253], ["N", 0.3504, 0.2649, 0.8617], ["B", 0.4923, 0.5833, 0.6162], ["B", 0.6938, 0.3333, 0.8985], ["B", 0.8776, 0.1852, 0.6723], ["N", 0.0068, 0.868, 0.7757], ["O", 0.3193, 0.1495, 0.9645], ["O", 0.671, 0.3012, 0.6142], ["B", 0.2874, 0.8579, 0.6609], ["O", 0.2089, 0.9378, 0.7252], ["N", 0.2158, 0.6308, 0.8453], ["N", 0.9345, 0.9483, 0.7351], ["N", 0.2359, 0.9993, 0.8216], ["Al", 0.3844, 0.023, 0.7478], ["Al", 0.4941, 0.6421, 0.6741], ["B", 0.9591, 0.6871, 0.6727], ["N", 0.143, 0.8501, 0.6052], ["B", 0.148, 0.9001, 0.8406], ["B", 0.6546, 0.5782, 0.655], ["O", 0.9877, 0.2863, 0.92], ["N", 0.5465, 0.594, 0.7865], ["O", 0.5995, 0.3007, 0.9618], ["N", 0.9534, 0.6804, 0.6991], ["Al", 0.9554, 0.3729, 0.803], ["N", 0.5703, 0.1932, 0.7568], ["Al", 0.0887, 0.4278, 0.8562], ["N", 0.381, 0.6345, 0.706], ["N", 0.3847, 0.8391, 0.878], ["N", 0.1785, 0.6489, 0.7297], ["B", 0.8385, 0.634, 0.6292]]}, "structure_after_r2scan": {"lattice_angstrom": [[9.567, 5.524, 0.0], [-9.567, 5.524, 0.0], [0.0, 0.0, 49.127]], "sites_fractional": [["Ga", 0.0165, 0.5036, 0.5732], ["Ga", 0.1614, 0.8333, 0.5681], ["Ga", 0.008, 0.0104, 0.5723], ["Ga", 0.1681, 0.3315, 0.5705], ["Ga", 0.3478, 0.6641, 0.5712], ["Ga", 0.3413, 0.1639, 0.5721], ["Ga", 0.4983, 0.4917, 0.5679], ["Ga", 0.6734, 0.8377, 0.5714], ["Ga", 0.5052, 0.9967, 0.5714], ["Ga", 0.6723, 0.3313, 0.5734], ["Ga", 0.8315, 0.6725, 0.571], ["Ga", 0.838, 0.1687, 0.5716], ["N", 0.1779, 0.6692, 0.5585], ["N", 0.338, 0.998, 0.5575], ["N", 0.1771, 0.1699, 0.5585], ["N", 0.3316, 0.494, 0.5567], ["N", 0.5064, 0.8336, 0.5573], ["N", 0.5078, 0.3285, 0.5582], ["N", 0.6633, 0.6652, 0.5575], ["N", 0.8403, 0.0045, 0.5578], ["N", 0.67, 0.1675, 0.5586], ["N", 0.8412, 0.5028, 0.5615], ["N", 0.9959, 0.8384, 0.5567], ["N", 0.0039, 0.3349, 0.5579], ["Ga", 0.1685, 0.6666, 0.5187], ["Ga", 0.3347, 0.0002, 0.5183], ["Ga", 0.168, 0.1668, 0.5186], ["Ga", 0.3322, 0.4994, 0.5176], ["Ga", 0.5008, 0.8336, 0.5182], ["Ga", 0.5011, 0.3316, 0.5184], ["Ga", 0.6667, 0.6677, 0.5181], ["Ga", 0.8345, 0.0006, 0.5185], ["Ga", 0.667, 0.1668, 0.5188], ["Ga", 0.8345, 0.5002, 0.5197], ["Ga", 0.9989, 0.8346, 0.5178], ["Ga", 0.0002, 0.3336, 0.5184], ["N", 0.0, 0.5, 0.5052], ["N", 0.1667, 0.8333, 0.5052], ["N", 0.0, 0.0, 0.5052], ["N", 0.1667, 0.3333, 0.5052], ["N", 0.3333, 0.6667, 0.5052], ["N", 0.3333, 0.1667, 0.5052], ["N", 0.5, 0.5, 0.5052], ["N", 0.6667, 0.8333, 0.5052], ["N", 0.5, 0.0, 0.5052], ["N", 0.6667, 0.3333, 0.5052], ["N", 0.8333, 0.6667, 0.5052], ["N", 0.8333, 0.1667, 0.5052], ["Ga", 0.0, 0.5, 0.4654], ["Ga", 0.1667, 0.8333, 0.4654], ["Ga", 0.0, 0.0, 0.4654], ["Ga", 0.1667, 0.3333, 0.4654], ["Ga", 0.3333, 0.6667, 0.4654], ["Ga", 0.3333, 0.1667, 0.4654], ["Ga", 0.5, 0.5, 0.4654], ["Ga", 0.6667, 0.8333, 0.4654], ["Ga", 0.5, 0.0, 0.4654], ["Ga", 0.6667, 0.3333, 0.4654], ["Ga", 0.8333, 0.6667, 0.4654], ["Ga", 0.8333, 0.1667, 0.4654], ["N", 0.1667, 0.6667, 0.4524], ["N", 0.3333, 1.0, 0.4524], ["N", 0.1667, 0.1667, 0.4524], ["N", 0.3333, 0.5, 0.4524], ["N", 0.5, 0.8333, 0.4524], ["N", 0.5, 0.3333, 0.4524], ["N", 0.6667, 0.6667, 0.4524], ["N", 0.8333, 1.0, 0.4524], ["N", 0.6667, 0.1667, 0.4524], ["N", 0.8333, 0.5, 0.4524], ["N", 0.0, 0.8333, 0.4524], ["N", 1.0, 0.3333, 0.4524], ["Ga", 0.1667, 0.6667, 0.4125], ["Ga", 0.3333, 1.0, 0.4125], ["Ga", 0.1667, 0.1667, 0.4125], ["Ga", 0.3333, 0.5, 0.4125], ["Ga", 0.5, 0.8333, 0.4125], ["Ga", 0.5, 0.3333, 0.4125], ["Ga", 0.6667, 0.6667, 0.4125], ["Ga", 0.8333, 1.0, 0.4125], ["Ga", 0.6667, 0.1667, 0.4125], ["Ga", 0.8333, 0.5, 0.4125], ["Ga", 0.0, 0.8333, 0.4125], ["Ga", 1.0, 0.3333, 0.4125], ["N", 0.0, 0.5, 0.3995], ["N", 0.1667, 0.8333, 0.3995], ["N", 0.0, 0.0, 0.3995], ["N", 0.1667, 0.3333, 0.3995], ["N", 0.3333, 0.6667, 0.3995], ["N", 0.3333, 0.1667, 0.3995], ["N", 0.5, 0.5, 0.3995], ["N", 0.6667, 0.8333, 0.3995], ["N", 0.5, 0.0, 0.3995], ["N", 0.6667, 0.3333, 0.3995], ["N", 0.8333, 0.6667, 0.3995], ["N", 0.8333, 0.1667, 0.3995], ["Ga", 0.0, 0.5, 0.3597], ["Ga", 0.1667, 0.8333, 0.3597], ["Ga", 0.0, 0.0, 0.3597], ["Ga", 0.1667, 0.3333, 0.3597], ["Ga", 0.3333, 0.6667, 0.3597], ["Ga", 0.3333, 0.1667, 0.3597], ["Ga", 0.5, 0.5, 0.3597], ["Ga", 0.6667, 0.8333, 0.3597], ["Ga", 0.5, 0.0, 0.3597], ["Ga", 0.6667, 0.3333, 0.3597], ["Ga", 0.8333, 0.6667, 0.3597], ["Ga", 0.8333, 0.1667, 0.3597], ["N", 0.1667, 0.6667, 0.3466], ["N", 0.3333, 1.0, 0.3466], ["N", 0.1667, 0.1667, 0.3466], ["N", 0.3333, 0.5, 0.3466], ["N", 0.5, 0.8333, 0.3466], ["N", 0.5, 0.3333, 0.3466], ["N", 0.6667, 0.6667, 0.3466], ["N", 0.8333, 1.0, 0.3466], ["N", 0.6667, 0.1667, 0.3466], ["N", 0.8333, 0.5, 0.3466], ["N", 0.0, 0.8333, 0.3466], ["N", 1.0, 0.3333, 0.3466], ["H", 0.3333, 1.0, 0.3259], ["H", 0.1667, 0.1667, 0.3259], ["H", 0.3333, 0.5, 0.3259], ["H", 0.5, 0.8333, 0.3259], ["H", 0.6667, 0.6667, 0.3259], ["H", 0.6667, 0.1667, 0.3259], ["H", 0.8333, 0.5, 0.3259], ["H", 0.0, 0.8333, 0.3259], ["H", 1.0, 0.3333, 0.3259], ["Ga", 0.9962, 0.4989, 1.0], ["Ga", 0.1649, 0.8345, 0.0058], ["Ga", 0.0015, 0.0115, 0.9951], ["Ga", 0.1676, 0.342, 0.0012], ["Ga", 0.3387, 0.6743, 0.0008], ["Ga", 0.3264, 0.1679, 0.0015], ["Ga", 0.4873, 0.4948, 0.9987], ["Ga", 0.6644, 0.8349, 0.0024], ["Ga", 0.4936, 0.9969, 0.0001], ["Ga", 0.6537, 0.3269, 0.9978], ["Ga", 0.8239, 0.6552, 0.9963], ["Ga", 0.8194, 0.1557, 0.0], ["N", 0.1654, 0.6669, 0.0135], ["N", 0.3283, 0.002, 0.0147], ["N", 0.1609, 0.1697, 0.013], ["N", 0.332, 0.5063, 0.0145], ["N", 0.5005, 0.837, 0.015], ["N", 0.4937, 0.3344, 0.0135], ["N", 0.6621, 0.6622, 0.011], ["N", 0.8353, 0.9959, 0.0138], ["N", 0.6586, 0.1651, 0.0129], ["N", 0.8263, 0.4936, 0.0125], ["N", 0.9934, 0.8332, 0.0088], ["N", 0.9919, 0.33, 0.0123], ["Ga", 0.1668, 0.6653, 0.0535], ["Ga", 0.3346, 0.0017, 0.0539], ["Ga", 0.1653, 0.1666, 0.0526], ["Ga", 0.3339, 0.5007, 0.0534], ["Ga", 0.5001, 0.8341, 0.0537], ["Ga", 0.5, 0.3341, 0.0527], ["Ga", 0.6658, 0.6651, 0.0519], ["Ga", 0.8345, 0.9998, 0.0529], ["Ga", 0.6659, 0.1671, 0.0524], ["Ga", 0.8318, 0.4983, 0.0521], ["Ga", 0.9966, 0.8338, 0.052], ["Ga", 0.9986, 0.3325, 0.0524], ["N", 0.0, 0.5, 0.0659], ["N", 0.1667, 0.8333, 0.0659], ["N", 0.0, 0.0, 0.0659], ["N", 0.1667, 0.3333, 0.0659], ["N", 0.3333, 0.6667, 0.0659], ["N", 0.3333, 0.1667, 0.0659], ["N", 0.5, 0.5, 0.0659], ["N", 0.6667, 0.8333, 0.0659], ["N", 0.5, 0.0, 0.0659], ["N", 0.6667, 0.3333, 0.0659], ["N", 0.8333, 0.6667, 0.0659], ["N", 0.8333, 0.1667, 0.0659], ["Ga", 0.0, 0.5, 0.1057], ["Ga", 0.1667, 0.8333, 0.1057], ["Ga", 0.0, 0.0, 0.1057], ["Ga", 0.1667, 0.3333, 0.1057], ["Ga", 0.3333, 0.6667, 0.1057], ["Ga", 0.3333, 0.1667, 0.1057], ["Ga", 0.5, 0.5, 0.1057], ["Ga", 0.6667, 0.8333, 0.1057], ["Ga", 0.5, 0.0, 0.1057], ["Ga", 0.6667, 0.3333, 0.1057], ["Ga", 0.8333, 0.6667, 0.1057], ["Ga", 0.8333, 0.1667, 0.1057], ["N", 0.1667, 0.6667, 0.1188], ["N", 0.3333, 1.0, 0.1188], ["N", 0.1667, 0.1667, 0.1188], ["N", 0.3333, 0.5, 0.1188], ["N", 0.5, 0.8333, 0.1188], ["N", 0.5, 0.3333, 0.1188], ["N", 0.6667, 0.6667, 0.1188], ["N", 0.8333, 1.0, 0.1188], ["N", 0.6667, 0.1667, 0.1188], ["N", 0.8333, 0.5, 0.1188], ["N", 0.0, 0.8333, 0.1188], ["N", 1.0, 0.3333, 0.1188], ["Ga", 0.1667, 0.6667, 0.1586], ["Ga", 0.3333, 1.0, 0.1586], ["Ga", 0.1667, 0.1667, 0.1586], ["Ga", 0.3333, 0.5, 0.1586], ["Ga", 0.5, 0.8333, 0.1586], ["Ga", 0.5, 0.3333, 0.1586], ["Ga", 0.6667, 0.6667, 0.1586], ["Ga", 0.8333, 1.0, 0.1586], ["Ga", 0.6667, 0.1667, 0.1586], ["Ga", 0.8333, 0.5, 0.1586], ["Ga", 0.0, 0.8333, 0.1586], ["Ga", 1.0, 0.3333, 0.1586], ["N", 0.0, 0.5, 0.1716], ["N", 0.1667, 0.8333, 0.1716], ["N", 0.0, 0.0, 0.1716], ["N", 0.1667, 0.3333, 0.1716], ["N", 0.3333, 0.6667, 0.1716], ["N", 0.3333, 0.1667, 0.1716], ["N", 0.5, 0.5, 0.1716], ["N", 0.6667, 0.8333, 0.1716], ["N", 0.5, 0.0, 0.1716], ["N", 0.6667, 0.3333, 0.1716], ["N", 0.8333, 0.6667, 0.1716], ["N", 0.8333, 0.1667, 0.1716], ["Ga", 0.0, 0.5, 0.2115], ["Ga", 0.1667, 0.8333, 0.2115], ["Ga", 0.0, 0.0, 0.2115], ["Ga", 0.1667, 0.3333, 0.2115], ["Ga", 0.3333, 0.6667, 0.2115], ["Ga", 0.3333, 0.1667, 0.2115], ["Ga", 0.5, 0.5, 0.2115], ["Ga", 0.6667, 0.8333, 0.2115], ["Ga", 0.5, 0.0, 0.2115], ["Ga", 0.6667, 0.3333, 0.2115], ["Ga", 0.8333, 0.6667, 0.2115], ["Ga", 0.8333, 0.1667, 0.2115], ["N", 0.1667, 0.6667, 0.2245], ["N", 0.3333, 1.0, 0.2245], ["N", 0.1667, 0.1667, 0.2245], ["N", 0.3333, 0.5, 0.2245], ["N", 0.5, 0.8333, 0.2245], ["N", 0.5, 0.3333, 0.2245], ["N", 0.6667, 0.6667, 0.2245], ["N", 0.8333, 1.0, 0.2245], ["N", 0.6667, 0.1667, 0.2245], ["N", 0.8333, 0.5, 0.2245], ["N", 0.0, 0.8333, 0.2245], ["N", 1.0, 0.3333, 0.2245], ["H", 0.3333, 1.0, 0.2453], ["H", 0.1667, 0.1667, 0.2453], ["H", 0.3333, 0.5, 0.2453], ["H", 0.5, 0.8333, 0.2453], ["H", 0.6667, 0.6667, 0.2453], ["H", 0.6667, 0.1667, 0.2453], ["H", 0.8333, 0.5, 0.2453], ["H", 0.0, 0.8333, 0.2453], ["H", 1.0, 0.3333, 0.2453], ["Al", 0.8391, 0.0169, 0.6272], ["O", 0.2771, 0.8571, 0.7727], ["B", 0.571, 0.6583, 0.8121], ["B", 0.42, 0.8117, 0.9042], ["O", 0.4611, 0.1153, 0.8647], ["Al", 0.2055, 0.1192, 0.9341], ["B", 0.4204, 0.5682, 0.7697], ["N", 0.7873, 0.2744, 0.782], ["B", 0.7536, 0.9725, 0.9523], ["O", 0.3513, 0.64, 0.7751], ["N", 0.3529, 0.6978, 0.9619], ["Al", 0.7007, 0.7968, 0.9053], ["O", 0.8214, 0.5825, 0.7923], ["N", 0.6877, 0.8618, 0.6099], ["Al", 0.6333, 0.2918, 0.7915], ["N", 0.9133, 0.4414, 0.8347], ["Al", 0.1838, 0.9379, 0.7872], ["Al", 0.1331, 0.7559, 0.7117], ["N", 0.4074, 0.6479, 0.6086], ["N", 0.6508, 0.9321, 0.7052], ["N", 0.7022, 0.3151, 0.8692], ["B", 0.2177, 0.5591, 0.7133], ["N", 0.2234, 0.2246, 0.6461], ["O", 0.3158, 0.4857, 0.6548], ["Al", 0.4338, 0.8091, 0.7007], ["N", 0.6357, 0.3814, 0.7175], ["N", 0.9784, 0.3099, 0.6624], ["Al", 0.3718, 0.1513, 0.8364], ["N", 0.1793, 0.3725, 0.9626], ["N", 0.525, 0.8199, 0.6642], ["Al", 0.6233, 0.4825, 0.94], ["O", 0.1332, 0.308, 0.6096], ["B", 0.7539, 0.5652, 0.7682], ["Al", 0.2951, 0.6187, 0.8115], ["N", 0.2855, 0.3245, 0.921], ["B", 0.0202, 0.1764, 0.8373], ["B", 0.7531, 0.7745, 0.8492], ["N", 0.9247, 0.166, 0.6985], ["N", 0.4072, 0.4625, 0.7505], ["O", 0.0455, 0.0115, 0.91], ["N", 0.5522, 0.2462, 0.8243], ["N", 0.7192, 0.5038, 0.6408], ["B", 0.8913, 0.8163, 0.752], ["B", 0.8482, 0.3878, 0.8609], ["Al", 0.1012, 0.6849, 0.6245], ["B", 0.6445, 0.9413, 0.6755], ["Al", 0.1037, 0.9927, 0.7433], ["N", 0.0386, 0.0665, 0.9553], ["B", 0.5863, 0.2321, 0.8516], ["O", 0.2753, 0.8055, 0.6883], ["O", 0.6443, 0.8435, 0.9642], ["N", 0.7879, 0.6678, 0.7471], ["B", 0.7022, 0.1756, 0.7614], ["N", 0.2661, 0.7404, 0.6413], ["Al", 0.4125, 0.2741, 0.8979], ["Al", 0.0036, 0.9493, 0.876], ["Al", 0.5093, 0.8265, 0.6258], ["O", 0.4647, 0.9444, 0.727], ["Al", 0.2066, 0.6708, 0.7647], ["N", 0.5919, 0.3787, 0.9084], ["N", 0.62, 0.4235, 0.7669], ["O", 0.0196, 0.7634, 0.8286], ["N", 0.7203, 0.734, 0.823], ["B", 0.2369, 0.4104, 0.9049], ["N", 0.3439, 0.0979, 0.9152], ["B", 0.2949, 0.7313, 0.862], ["N", 0.964, 0.6957, 0.6455], ["N", 0.5024, 0.9809, 0.611], ["Al", 0.7486, 0.5791, 0.7128], ["Al", 0.2523, 0.5713, 0.6315], ["Al", 0.4527, 0.1352, 0.9479], ["O", 0.7831, 0.3302, 0.9165], ["B", 0.2901, 0.3469, 0.6634], ["B", 0.6108, 0.994, 0.727], ["O", 0.6326, 0.6466, 0.9257], ["N", 0.804, 0.819, 0.8741], ["O", 0.8404, 0.8658, 0.6448], ["O", 0.2485, 0.5288, 0.9163], ["B", 0.633, 0.3562, 0.6366], ["Al", 0.3203, 0.9814, 0.8857], ["N", 0.9504, 0.4023, 0.8807], ["N", 0.8377, 0.1749, 0.6102], ["O", 0.5244, 0.7826, 0.9106], ["B", 0.3837, 0.8399, 0.9518], ["Al", 0.9957, 0.2183, 0.9499], ["N", 0.0421, 0.2935, 0.8256], ["N", 0.0219, 0.5401, 0.9603], ["Al", 0.8324, 0.0304, 0.7235], ["N", 0.4442, 0.9739, 0.9633], ["N", 0.7168, 0.0751, 0.7459], ["B", 0.1351, 0.1924, 0.6229], ["N", 0.8281, 0.715, 0.6087], ["B", 0.7278, 0.7707, 0.6257], ["B", 0.9057, 0.3399, 0.9065], ["Al", 0.8864, 0.7505, 0.8043], ["B", 0.9531, 0.9954, 0.9312], ["N", 0.8106, 0.9458, 0.9276], ["N", 0.2067, 0.3908, 0.8757], ["N", 0.144, 0.9102, 0.8694], ["N", 0.1425, 0.4106, 0.708], ["N", 0.5285, 0.2744, 0.6556], ["N", 0.5931, 0.6419, 0.6381], ["Al", 0.3459, 0.1556, 0.6459], ["N", 0.0297, 0.0504, 0.6129], ["Al", 0.1834, 0.5392, 0.9481], ["N", 0.0687, 0.5129, 0.6123], ["Al", 0.9978, 0.8721, 0.6245], ["Al", 0.6671, 0.1338, 0.6259], ["N", 0.1122, 0.5637, 0.7952], ["B", 0.2697, 0.3255, 0.865], ["N", 0.7388, 0.0651, 0.6582], ["Al", 0.5279, 0.3609, 0.6878], ["N", 0.3538, 0.3426, 0.6889], ["Al", 0.5099, 0.6782, 0.9452], ["B", 0.3121, 0.3913, 0.9491], ["O", 0.0059, 0.0706, 0.8507], ["O", 0.3486, 0.1271, 0.6086], ["Al", 0.988, 0.3311, 0.6256], ["Al", 0.3215, 0.4333, 0.7162], ["O", 0.2606, 0.0823, 0.7636], ["Al", 0.3214, 0.9553, 0.6178], ["N", 0.6284, 0.5753, 0.6833], ["O", 0.3462, 0.8316, 0.9242], ["B", 0.9121, 0.5595, 0.9558], ["N", 0.4553, 0.4837, 0.9595], ["N", 0.2906, 0.9739, 0.6538], ["B", 0.0306, 0.3092, 0.6921], ["N", 0.8156, 0.1084, 0.9637], ["N", 0.8057, 0.5851, 0.9586], ["O", 0.4689, 0.4583, 0.6045], ["B", 0.5216, 0.4753, 0.7675], ["B", 0.6013, 0.3217, 0.7435], ["Al", 0.0433, 0.6141, 0.8249], ["O", 0.4635, 0.6653, 0.8251], ["N", 0.3405, 0.2616, 0.8614], ["B", 0.4862, 0.5751, 0.6163], ["B", 0.6891, 0.3399, 0.8986], ["B", 0.8682, 0.1729, 0.6725], ["N", 0.9965, 0.8586, 0.7756], ["O", 0.3128, 0.1493, 0.9644], ["O", 0.6655, 0.294, 0.6139], ["B", 0.2805, 0.8468, 0.6612], ["O", 0.1953, 0.9243, 0.7253], ["N", 0.2085, 0.63, 0.845], ["N", 0.9218, 0.936, 0.735], ["N", 0.2294, 0.9939, 0.8217], ["Al", 0.3723, 0.0112, 0.7479], ["Al", 0.485, 0.6304, 0.6744], ["B", 0.9483, 0.6744, 0.6728], ["N", 0.1367, 0.8404, 0.6054], ["B", 0.1401, 0.8963, 0.8407], ["B", 0.6467, 0.5689, 0.655], ["O", 0.9835, 0.2977, 0.921], ["N", 0.5327, 0.5805, 0.7873], ["O", 0.593, 0.2989, 0.9618], ["N", 0.9425, 0.6668, 0.6992], ["Al", 0.9451, 0.3676, 0.8029], ["N", 0.5586, 0.1819, 0.757], ["Al", 0.0793, 0.426, 0.8558], ["N", 0.3733, 0.6231, 0.7063], ["N", 0.3772, 0.8378, 0.8779], ["N", 0.1696, 0.6363, 0.7296], ["B", 0.8325, 0.624, 0.629]]}, "definitions": "The barrier for holes is the channel's valence edge less the insulator's, and that for electrons is the insulator's conduction edge less the channel's. By our own rule, the glass's valence edge passes over one filled level for every 20 anions, which in oxides usually puts it 0.2 to 0.7 eV under the highest, and with nitrogen can put it further. Its conduction edge passes over up to as many empty levels that are spread over fewer than ten atoms.", "run_times": ["r²SCAN and HSE06 on the channel's crystal (4 atoms): 11 s on 16 vCPUs (Intel Xeon).", "melt, quench and vibrations of the glass with PET-MAD, 6 runs (139 atoms): 1,760 to 4,435 s each on 4 vCPUs (AMD EPYC, Intel Xeon).", "r²SCAN relaxation of the glass in the DFT code, 6 runs (139 atoms): 171 to 433 s each on 16 vCPUs (AMD EPYC, Intel Xeon).", "levels of the glass in the DFT code, once with HSE06 and twice with dielectric-dependent PBE0, 6 runs (139 atoms): 123 to 656 s each on 16 vCPUs (AMD EPYC, Intel Xeon).", "melt and quench of the insulator on the channel with PET-MAD, 10 runs (331 atoms): 2,403 to 5,247 s each on 16 vCPUs (AMD EPYC).", "r²SCAN relaxation of the stack in the DFT code, 10 runs (421 atoms): 452 to 1,083 s each on 16 vCPUs (AMD EPYC, Intel Xeon)."]}